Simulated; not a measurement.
{"step": "the O vacancy + H₂ → 2 H on its cations", "site": "a vacancy of O", "place": "0.0 Å into the amorphous HfO₂ from interface 1, amorphous In₂O₃ under amorphous HfO₂", "stack": "amorphous HfO₂ on amorphous In₂O₃", "series": ["the reactions of one O vacancy (at O113, a vacancy of O) in a stack of amorphous HfO₂ on amorphous In₂O₃, by the reagent", "the step the O vacancy + H₂ → 2 H on its cations, at the O vacancy of amorphous HfO₂ in a stack of amorphous HfO₂ on amorphous In₂O₃, by its depth at interface 1, amorphous In₂O₃ under amorphous HfO₂"], "model": "The clean cell has 250 atoms and is 11.0 × 11.0 Å in the plane. It repeats 14 Å of amorphous In₂O₃ and 12 Å of amorphous HfO₂, with no vacuum. The periodic stack has 14 Å of amorphous In₂O₃ and 12 Å of amorphous HfO₂, with two abrupt interfaces and no hydrogen. Both glasses were melted and quenched together, with walls to keep their cations from mixing, on the learned potential NEP89, and then annealed on the learned potential PET-MAD, while a restraint kept the layers from polarising along the normal. This one was chosen from 8 that r²SCAN relaxed, by their energies, gaps, built-in fields and odd coordinations. r²SCAN aged it by keeping whichever of 420 local disturbances lowered it without ordering the glass further, and relaxed its atoms and its period at a fixed area. It is one model of many possible local structures.", "method": "Plane-wave PAW DFT in our DFT code, with waves that fade out about a cutoff of 510 eV and end at 561, the one k-point (¼, ¼, ¼) and 0.01 eV of Gaussian smearing. A model of springs sketched routes for this step, with its possible partners and the sides from which they meet. PET-MAD and another learned potential followed those, and proposed 2 routes. The meta-GGA r²SCAN took a single point at each one's top, and relaxed the ends of each, with all atoms free in a fixed lattice. It ran a climbing-image nudged elastic band of five inner images on 2 of them, and the one with about the lowest top is given, with a preference for the named bonds and for low ends. The values in the screened hybrid HSE06, the double range-separated hybrid HISS, r²SCAN+rVV10 and the GGA RPBE are single points on r²SCAN's structures. The periodic images of each stage's fitted dipole are removed by this study's own model of layered dielectrics. Every functional's start, top and end were solved with a search for lower electronic states. This is one step at one site of one model, and another mechanism can be lower. The energies have no vibrations, tunnelling or temperature.", "known_errors": "Against 10 measured activation energies of H₂'s reaction with dangling bonds and of the H's loss, with zero-point terms, HSE06 was 0.35 eV off on average (16% of their size). That missed our marks, but beat predicting no change between like cases. The others' mean misses were: HISS 0.36 eV (17%), r²SCAN 0.39 eV (18%). At the Si and Ge of a channel, its barriers counted from H₂ in the gas were on average 0.33 eV too low (21%), and its energies to free an H atom 0.48 eV too high (18%). Some of the measured barriers count from H₂ dissolved in the oxide, which could move that first error by 0.1 eV (6%) either way. Those are all in Si, SiGe, SiC or SiO₂, and no other material's, passivant's or step's energy was checked. In 162 cases drawn at random, a wider search from another seed found a top over 0.1 eV lower in r²SCAN for 11, by up to 1.05 eV (65% of its barrier). In 124 cases, VASP's r²SCAN barrier on the same structures differed by 0.01 eV on average (0.9%).", "notes": ["In r²SCAN an atom over 5 Å away moves by over 0.4 Å between the ends, so the energies may include a change in the stack itself.", "The hybrids' values are single points on r²SCAN's path.", "In HSE06, HISS, r²SCAN, r²SCAN+rVV10 and RPBE the start has two electrons in the stack's own bands, or on atoms further from the site. Its energy then may depend on this thin cell, so no barrier or reaction energy uses it.", "In HSE06, HISS, r²SCAN, r²SCAN+rVV10 and RPBE the top has an electron in the stack's own bands, or on atoms further from the site. Its energy then may depend on this thin cell, so no barrier or reaction energy uses it."], "conventions": "The reaction energy is the end's less the start's. Each is this route's own local minimum, with the reactants or the products side by side, and their lowest form can lie well under it. Atoms keep their numbers in the clean stack, but for added ones and the site's own H, which follow those, and z runs across the layers. Each near atom is given in one periodic image, so a bond may cross the cell's edge. An IAO charge is an atom's charge in our DFT code's intrinsic atomic orbitals.", "bonds_in_r²SCAN": {"broken": ["In8–O64", "In13–O174", "In17–O57", "In33–O80", "In38–O225", "Hf139–O250", "H251–H252"], "formed": ["In8–O239", "In17–O126", "In21–H252", "In37–O80", "In46–O225", "Hf142–H251", "Hf156–H251", "Hf156–H252"]}, "paths": {"r²SCAN": {"distance_along_it_angstrom": [0.0, 0.89, 1.83, 2.64, 3.5, 4.13, 4.77], "uncorrected_energy_eV": [0.0, 0.03, 0.17, 1.15, 0.0, -0.07, -0.12], "lengths_angstrom": {"In8–O64": [2.39, 2.52, 3.16, 3.22, 3.25, 3.37, 3.49], "In8–O239": [3.01, 2.92, 2.51, 2.47, 2.46, 2.38, 2.31], "In13–O174": [2.47, 2.5, 2.57, 2.53, 2.51, 2.61, 2.79], "In17–O57": [2.38, 2.43, 2.86, 3.02, 3.1, 3.27, 3.44], "In17–O126": [2.83, 2.82, 2.61, 2.47, 2.43, 2.42, 2.43], "In21–H251": [2.42, 2.32, 2.4, 2.64, 2.86, 2.86, 2.84], "In21–H252": [2.35, 2.48, 2.42, 1.97, 1.86, 1.92, 1.92], "In33–O80": [2.43, 2.6, 2.86, 2.91, 2.93, 2.91, 2.9], "In37–O80": [2.84, 2.64, 2.4, 2.37, 2.36, 2.35, 2.34], "In38–O225": [2.33, 2.38, 2.44, 2.37, 2.4, 2.71, 3.2], "In46–O225": [3.39, 3.36, 3.28, 3.29, 3.24, 2.91, 2.39], "Hf139–O250": [2.63, 2.43, 2.53, 2.68, 2.82, 3.12, 3.12], "Hf139–H251": [2.18, 2.43, 2.49, 2.29, 2.3, 2.27, 2.27], "Hf142–H251": [2.97, 2.95, 2.76, 2.54, 2.05, 2.07, 2.06], "Hf156–H251": [2.85, 2.54, 2.46, 2.15, 2.05, 2.11, 2.12], "Hf156–H252": [3.22, 2.65, 2.5, 2.42, 2.38, 2.27, 2.25], "H251–H252": [0.77, 0.76, 0.76, 1.05, 2.06, 2.17, 2.16]}}}, "hydrogen's_vibrations_in_r²SCAN": {"moving_atoms_with_all_others_held": ["H251", "H252"], "harmonic_modes_per_cm": {"start": [314, 345, 637, 916, 1217, 3937], "top": ["760i", 361, 706, 893, 1054, 1152], "end": [688, 825, 976, 1053, 1271, 1362]}, "zero_point_energy_to_add_eV": {"barrier": {"H": -0.198, "D": -0.14}, "reverse_barrier": {"H": -0.125, "D": -0.088}, "reaction_energy": {"H": -0.074, "D": -0.052}}}, "electrons_in_HSE06": {"gap of amorphous In₂O₃, eV": 2.04, "start": {"iao_charges": {"H251": 0.02, "H252": 0.08, "Hf156": 1.51, "Hf139": 1.54, "In21": 1.17, "Hf142": 1.52}}, "top": {"iao_charges": {"H251": -0.12, "H252": -0.06, "Hf156": 1.45, "Hf139": 1.58, "In21": 1.05, "Hf142": 1.51}, "hirshfeld_spins": {"H252": 0.14, "H251": 0.13, "In21": 0.1, "Hf156": 0.07}}, "end": {"iao_charges": {"H251": -0.29, "H252": -0.26, "Hf156": 1.45, "Hf139": 1.6, "In21": 1.09, "Hf142": 1.5}, "localised orbitals over the valence edge of amorphous In₂O₃": [{"eV": 0.42, "spin": "both", "filling": 1.0, "largest_shares": {"H252": 0.24, "O220": 0.13, "H251": 0.11, "O203": 0.1}}]}}, "ends_in_r²SCAN": {"start": [{"atom": "H251", "bonds_angstrom": {"H252": 0.767, "Hf139": 2.178}, "bond_angles_degrees": [80.8]}, {"atom": "H252", "bonds_angstrom": {"H251": 0.767}}, {"atom": "Hf156", "bonds_angstrom": {"O235": 1.915, "O203": 2.053, "O55": 2.06, "O126": 2.062, "O243": 2.092}}, {"atom": "Hf139", "bonds_angstrom": {"O197": 2.009, "O107": 2.03, "O224": 2.091, "O237": 2.138, "O243": 2.144, "H251": 2.178, "O250": 2.625}}, {"atom": "In21", "bonds_angstrom": {"O104": 2.061, "O225": 2.081, "O220": 2.107, "O130": 2.14, "O89": 2.266}}, {"atom": "Hf142", "bonds_angstrom": {"O89": 1.992, "O116": 2.023, "O245": 2.116, "O250": 2.14, "O55": 2.151, "O231": 2.209}}], "end": [{"atom": "H251", "bonds_angstrom": {"Hf142": 2.058, "Hf156": 2.116, "Hf139": 2.273}, "bond_angles_degrees": [103.3, 106.9, 137.7]}, {"atom": "H252", "bonds_angstrom": {"In21": 1.918, "Hf156": 2.246}, "bond_angles_degrees": [126.8]}, {"atom": "Hf156", "bonds_angstrom": {"O235": 2.027, "O55": 2.059, "O243": 2.069, "O203": 2.07, "H251": 2.116, "O126": 2.201, "H252": 2.246}}, {"atom": "Hf139", "bonds_angstrom": {"O197": 2.001, "O107": 2.07, "O237": 2.085, "O224": 2.103, "O243": 2.136, "H251": 2.273}}, {"atom": "In21", "bonds_angstrom": {"H252": 1.918, "O104": 2.163, "O220": 2.164, "O130": 2.184, "O225": 2.184, "O89": 2.252}}, {"atom": "Hf142", "bonds_angstrom": {"O89": 2.029, "H251": 2.058, "O116": 2.072, "O250": 2.167, "O55": 2.172, "O245": 2.182, "O231": 2.247}}]}, "near_atoms_in_r²SCAN_angstrom": {"start": {"H252": [0.56, 0.77, -0.21], "H251": [0.89, 0.23, 0.23], "In21": [0.4, -0.89, -1.86], "Hf156": [-0.9, -0.92, 2.12], "O89": [1.09, -2.07, -0.05], "O237": [0.05, 2.9, 0.05], "Hf139": [1.54, 2.01, 1.31], "O203": [-2.43, 0.06, 1.16], "O220": [0.34, 1.19, -2.23], "O243": [0.26, 0.78, 2.51], "O225": [-1.31, -2.03, -1.53], "O126": [-1.56, -2.52, 1.01], "In3": [-1.2, 2.41, -1.59], "O130": [2.47, -0.35, -1.83], "In17": [-3.08, -0.85, -0.71], "Hf142": [2.3, -2.04, 1.53], "O120": [-2.62, 0.83, -2.0], "O250": [3.09, -0.09, 1.12], "O55": [0.47, -2.38, 2.61], "O107": [2.73, 2.42, -0.28], "In38": [-0.23, -3.74, -0.37], "In12": [2.47, 1.81, -2.34], "O104": [0.88, -2.11, -3.45], "O245": [2.62, -1.0, 3.35], "O235": [-1.54, -1.27, 3.89], "O224": [0.76, 3.47, 2.59], "O197": [3.22, 2.26, 2.38], "In44": [2.9, -1.87, -3.31], "In46": [-2.63, -0.01, -3.9], "O116": [4.07, -2.71, 0.83], "O57": [-3.55, -1.65, -2.9], "Hf163": [-0.56, -3.26, 4.24], "O231": [2.76, -3.73, 2.87], "In13": [-3.76, 4.63, -0.03], "Hf150": [3.14, -2.37, 4.67], "O174": [-5.32, 3.11, 1.14], "O239": [3.34, -3.93, -3.66], "O64": [-4.39, -0.22, -5.03], "In8": [-5.2, -2.25, -4.05], "In37": [3.16, -5.22, -8.82], "O80": [2.26, 3.66, -10.47], "In33": [1.2, 2.05, -11.96]}, "top, those over 0.1 Å from the start": {"H252": [0.0, 0.0, 0.0], "H251": [0.71, -0.14, 0.77], "In21": [0.36, -0.77, -1.78], "Hf156": [-0.8, -0.82, 2.13], "O89": [1.27, -2.35, -0.24], "O237": [0.01, 2.75, 0.08], "O203": [-2.45, 0.11, 1.33], "O220": [0.42, 1.3, -2.45], "O243": [0.22, 0.9, 2.74], "O225": [-1.36, -2.08, -1.68], "O126": [-1.59, -2.38, 0.92], "In3": [-1.15, 2.31, -1.62], "In17": [-2.9, -0.86, -0.54], "Hf142": [2.27, -2.02, 1.43], "O120": [-2.61, 0.72, -2.02], "O250": [3.22, -0.11, 1.11], "In38": [-0.23, -3.78, -0.47], "O104": [0.86, -1.98, -3.41], "O235": [-1.45, -1.24, 3.92], "In44": [2.86, -1.76, -3.27], "In46": [-2.68, -0.09, -3.93], "O57": [-3.71, -1.82, -3.29], "O239": [3.42, -3.84, -3.79], "O64": [-4.25, 0.08, -5.31], "In8": [-5.44, -2.65, -4.08], "In37": [3.15, -5.3, -8.89], "O80": [2.43, 3.89, -10.25], "In33": [1.13, 2.02, -12.05]}, "end, those over 0.1 Å from the start": {"H252": [-0.6, -0.01, -0.12], "H251": [1.16, -0.29, 1.1], "In21": [0.37, -0.78, -1.58], "Hf156": [-0.7, -0.79, 1.99], "O89": [1.22, -2.4, -0.28], "Hf139": [1.41, 1.96, 1.31], "O203": [-2.52, 0.05, 1.46], "O220": [0.43, 1.25, -2.35], "O243": [0.15, 0.95, 2.71], "O225": [-1.59, -1.62, -2.06], "O126": [-1.53, -2.39, 0.72], "In3": [-1.15, 2.31, -1.61], "O130": [2.51, -0.34, -1.66], "In17": [-2.86, -0.75, -0.49], "Hf142": [2.29, -1.99, 1.4], "O250": [3.59, -0.27, 1.16], "O55": [0.45, -2.43, 2.46], "In38": [-0.14, -3.95, -0.42], "O104": [0.85, -2.02, -3.28], "O245": [2.55, -0.93, 3.29], "O235": [-1.36, -1.19, 3.86], "O197": [3.07, 2.2, 2.41], "In44": [2.84, -1.75, -3.23], "In46": [-2.53, -0.25, -3.78], "O116": [4.06, -2.81, 0.71], "O57": [-3.8, -1.96, -3.58], "Hf163": [-0.58, -3.13, 4.17], "In13": [-3.64, 4.7, -0.17], "Hf150": [3.12, -2.3, 4.58], "O174": [-5.42, 3.03, 1.19], "O239": [3.42, -3.88, -3.85], "O64": [-4.12, 0.18, -5.21], "In8": [-5.55, -2.82, -4.16], "In37": [3.14, -5.33, -8.9], "O80": [2.44, 3.88, -10.24], "In33": [1.14, 2.01, -12.04]}}, "other_routes_in_r²SCAN": ["Its top lies 0.92 eV under the given one's, and in it O220–H251 also breaks, H251–H252 doesn't change as named and O89–H251 also forms."], "run_times": ["r²SCAN relaxation in our DFT code (250 atoms): 114 s on 16 vCPUs (AMD EPYC).", "r²SCAN single point with a search for lower states in our DFT code, 6 runs (249 to 251 atoms): 163 to 686 s each on 32 vCPUs (AMD EPYC, Intel Xeon).", "sketches of the reaction's routes from a model of springs: 5 s on 2 vCPUs (AMD EPYC).", "searches for saddles and their ends with a learned potential, and not DFT (251 atoms): 31 s on one shared H100.", "r²SCAN single point in our DFT code, 2 runs (251 atoms): 87 to 124 s each on 16 vCPUs (AMD EPYC).", "r²SCAN relaxation of a reaction's end in our DFT code, 5 runs (249 to 251 atoms): 223 to 639 s each on 16 vCPUs (AMD EPYC, Intel Xeon).", "search of the reaction's routes with the learned potential PET-MAD (251 atoms): 1,488 s on 16 vCPUs (AMD EPYC).", "r²SCAN elastic band in our DFT code, 2 runs (251 atoms): 1,091 to 2,163 s each on 32 vCPUs (AMD EPYC).", "HSE06 single point with a search for lower states in our DFT code, 2 runs (251 atoms): 113 to 121 s each on one H100.", "HSE06 single point with a search for lower states in our DFT code, 4 runs (249 to 251 atoms): 58 to 68 s each on one H200.", "HISS single point with a search for lower states in our DFT code, 2 runs (249 to 251 atoms): 79 to 85 s each on one H100.", "HISS single point with a search for lower states in our DFT code, 4 runs (250 to 251 atoms): 82 to 165 s each on one H200.", "RPBE single point with a search for lower states in our DFT code, 6 runs (249 to 251 atoms): 116 to 566 s each on 32 vCPUs (AMD EPYC).", "r²SCAN+rVV10 single point with a search for lower states in our DFT code, 6 runs (249 to 251 atoms): 122 to 496 s each on 32 vCPUs (AMD EPYC).", "r²SCAN displacements of hydrogen in our DFT code, 3 runs (251 atoms): 560 to 829 s each on 16 vCPUs (AMD EPYC)."]}